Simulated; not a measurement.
{"formula": "SrCu(OH)4·H2O", "space_group": "P2/c", "property": "effective masses", "method": {"name": "r²SCAN without spin–orbit coupling or phonons, as the bare bands' conductivity masses, averaged over each edge's carriers at 300 K", "program": "The DFT code and BoltzTraP2 26.3.1", "known_error": "We have no test on magnets or on bands as narrow as its electrons' and holes', whose masses depend strongly on the functional, and whose real carriers often hop as small polarons."}, "notes": ["A carrier's mass is the harmonic mean over directions.", "The distance to the next band is the least at one k-point, among the states within 0.1 eV of the edge.", "The moments are held in their order, which a real crystal may have lost at 300 K. Another order, even of nearly the same energy, can halve or double a heavy mass.", "Values are capped at 50 mₑ. A heavier mass is only rough, and the interpolation's noise can make it far too light.", "The remaining notes are on the crystal's structure and ground state.", "r²SCAN can choose the wrong magnetic order, or give one to a crystal that really has none."], "caution": "Some of these results are doubtful; see the notes after them.", "values": {"electron_mass_mₑ": 18, "electron_masses_by_direction_mₑ": {"along b": 13, "at 18° from [10−1]": 14, "at 4° from [101]": "over 50"}, "electron_density_of_states_mass_mₑ": 10, "effective_density_of_conduction_states_at_300_K_per_cm3": 8e+20, "distance_to_the_next_conduction_band_of_its_spin_eV": 0.0, "hole_mass_mₑ": "over 50", "hole_masses_by_direction_mₑ": {"at 9° from the normal to the bc plane": "over 50", "along b": "over 50", "at 9° from c": "over 50"}, "hole_density_of_states_mass_mₑ": 20, "effective_density_of_valence_states_at_300_K_per_cm3": 2.2e+21, "distance_to_the_next_valence_band_of_its_spin_eV": 0.0}, "structure": {"cell": {"a": 5.37, "b": 6.215, "c": 7.922, "beta": 107.97}, "sites": [["Sr", "2e", 0, 0.4514, 0.25], ["Cu", "2a", 0, 0, 0], ["O", "2f", 0.5, 0.6148, 0.25], ["O", "4g", 0.154, 0.2791, 0.0031], ["O", "4g", 0.2818, 0.1539, 0.4445], ["H", "4g", 0.3418, 0.2678, 0.0313], ["H", "4g", 0.3703, 0.0477, 0.3952], ["H", "4g", 0.4329, 0.2905, 0.646]], "relaxed_in": "r²SCAN", "starting_structure": "a calculated one from the Materials Project"}, "ground_state": {"method": "r²SCAN", "program": "dft", "energy_above_hull_meV_per_atom": 8, "magnetic_order": "antiferromagnetic"}, "notes_on_the_results": {"notes": ["Electrons: 13.4 mₑ along b, 13.5 at 18° from [10−1] and 51 at 4° from [101], with a harmonic mean of 17.8. Their density-of-states mass, with all bands and valleys, is 10.1 mₑ. At the edge's own wavevector, the next band of its spin lies 0.10 eV higher. Among the states within 0.1 eV of the edge, that vertical distance falls to zero.", "Holes: 52 mₑ at 9° from the normal to the bc plane, 58 along b and 110 at 9° from c, with a harmonic mean of 65. Their density-of-states mass, with all bands and valleys, is 19.6 mₑ. At the edge's own wavevector, the next band of its spin lies 0.08 eV lower. Among the states within 0.1 eV of the edge, that vertical distance falls to zero.", "The gap of these bands, 1.93 eV, is well under HSE06's, 4.31, but HSE06 can overstate the gaps of such compounds, so either may be the nearer.", "The magnetic cell is twice as large as the crystal's primitive cell. That folds the bands, so the next band can be the same one, brought from another wavevector.", "The interpolation failed our checks on a uniform k-mesh of 120 points, so these masses are from one of 288, with any finer points near the band edges.", "The remaining notes are on the crystal's structure and ground state.", "Without a U, the gap in r²SCAN of a compound with moments on an open d shell can be several times too narrow."]}, "run_times": {"this_property": ["r²SCAN single point with band energies, 9 runs (52 atoms, 72 k-points, spin-polarised): from 35 s (bands at 39 k-points) to 96 s (bands at 320 k-points) on 16 vCPUs (AMD EPYC), summing to 10 min.", "BoltzTraP2, band interpolation and Boltzmann transport, 2 runs (52 atoms, 8 bands): 3 s (73 irreducible k-points) and 7 s (399 irreducible k-points) on 4 vCPUs (AMD EPYC).", "Together these used 2.8 vCPU-hours."]}}